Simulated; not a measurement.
{"formula": "Fe14O15", "space_group": "P-1", "property": "phonon spectrum", "method": {"name": "harmonic phonons by finite displacements in r²SCAN+U", "program": "The DFT code for the forces and phonopy 4.13 for the interpolation, with our own scripts for the force constants and sums", "known_error": "In our tests of r²SCAN on magnetic insulators, mostly with a U, the highest optical frequency at Γ, without any longitudinal shift, was typically 1% from the measured one and at worst 35% (17 crystals), and the entropy, which lacks the spins' part, up to 22% too low (4)."}, "notes": ["The force constants are from frozen waves at 8 distinct wavevectors, on a superlattice that is at least 13 Å across.", "The LO–TO splitting is from Born charges and ε∞ found by perturbation theory with PBEsol+U, on the crystal as relaxed in PBEsol+U, with a U of 3.5 eV on Fe, so the longitudinal modes and the highest frequency are less sure than the rest.", "The optical frequencies at Γ are without the shift of the longitudinal modes.", "The sums over the modes are given whether or not the crystal survives to each temperature, and leave out anharmonicity, thermal expansion and the spins' part.", "An instability between the calculated wavevectors could be missed, as could a weak one to a uniform strain.", "The Debye temperature is that of a Debye spectrum with the same mean frequency, and can lie far from the usual one, which rests on the sound waves.", "The dispersion's lines are in the reciprocal axes of the conventional cell, and run from Γ up to the wave that doubles the primitive cell. A point with * is interpolated, which is least sure for the lowest branches, and can make a real mode imaginary. At ζ = 0 the longitudinal modes have their shift for that direction.", "Wavevectors q are in the reciprocal axes of the conventional cell.", "The remaining notes are on the crystal's structure and ground state.", "In our tests on oxides, the gap in r²SCAN with a U missed measured ones by 0.5 eV on average, and was about as often too wide as too narrow.", "r²SCAN+U can choose the wrong magnetic order, or give one to a crystal that really has none.", "With a U, an order of the d orbitals can distort a crystal far more than it really does."], "caution": "Some of these results are doubtful; see the notes after them.", "structure": {"cell": {"a": 6.807, "b": 6.823, "c": 8.019, "alpha": 114.44, "beta": 114.88, "gamma": 90.29}, "sites": [["Fe", "2i", 0.0416, 0.431, 0.6764], ["Fe", "2i", 0.1194, 0.304, 0.0007], ["Fe", "2i", 0.1605, 0.1682, 0.3208], ["Fe", "2i", 0.2441, 0.0412, 0.6729], ["Fe", "2i", 0.3023, 0.8813, 0.9974], ["Fe", "2i", 0.3706, 0.7602, 0.3264], ["Fe", "2i", 0.4302, 0.6312, 0.6736], ["O", "1a", 0, 0, 0], ["O", "2i", 0.0914, 0.8851, 0.3464], ["O", "2i", 0.112, 0.7311, 0.6503], ["O", "2i", 0.1723, 0.6104, 0.9893], ["O", "2i", 0.263, 0.4572, 0.333], ["O", "2i", 0.3322, 0.3256, 0.6382], ["O", "2i", 0.3756, 0.1692, 0.9831], ["O", "2i", 0.4564, 0.0817, 0.3306]], "relaxed_in": "r²SCAN+U (U = 2.5 eV on Fe)", "starting_structure": "a calculated one from the Materials Project"}, "values": {"has_imaginary_modes": false, "highest_frequency_cm-1": 572, "optical_frequencies_at_gamma_cm-1": [121, 123, 132, 132, 135, 144, 146, 148, 152, 152, 153, 155, 157, 158, 161, 164, 168, 168, 174, 182, 183, 184, 187, 188, 189, 218, 224, 226, 229, 235, 248, 248, 265, 267, 271, 273, 275, 280, 286, 288, 298, 303, 310, 316, 319, 322, 323, 332, 336, 338, 341, 343, 349, 351, 358, 358, 363, 364, 376, 378, 380, 390, 391, 399, 400, 407, 414, 418, 437, 443, 460, 464, 472, 478, 481, 490, 498, 499, 501, 515, 518, 521, 528, 541], "highest_longitudinal_frequency_at_gamma_cm-1": 560, "frequencies_at_zone_boundary_cm-1": {"q = (0, 0, 1/2)": [71, 71, 88, 89, 130, 132, 133, 135, 137, 138, 140, 144, 152, 152, 154, 156, 158, 166, 167, 170, 173, 175, 178, 181, 183, 183, 186, 191, 193, 208, 230, 231, 232, 241, 256, 266, 269, 272, 273, 276, 283, 289, 295, 295, 312, 314, 320, 321, 330, 330, 332, 341, 342, 343, 349, 351, 358, 364, 364, 369, 374, 376, 382, 384, 386, 393, 394, 402, 413, 414, 431, 436, 457, 472, 479, 487, 491, 492, 498, 499, 503, 507, 512, 517, 531, 535, 539], "q = (0, 1/2, 1/2)": [79, 91, 95, 102, 128, 135, 136, 139, 142, 142, 147, 150, 151, 155, 157, 160, 162, 168, 168, 170, 174, 176, 177, 179, 184, 190, 190, 192, 195, 211, 216, 225, 236, 240, 244, 253, 257, 266, 270, 270, 278, 281, 292, 303, 307, 309, 312, 312, 320, 327, 333, 338, 341, 342, 343, 349, 354, 356, 357, 364, 369, 373, 376, 382, 395, 402, 406, 414, 422, 431, 435, 440, 460, 461, 472, 472, 481, 489, 493, 508, 508, 518, 519, 524, 534, 544, 549], "q = (1/2, 0, 1/2)": [80, 91, 98, 101, 125, 131, 132, 135, 142, 142, 148, 150, 155, 155, 158, 161, 164, 164, 168, 170, 170, 175, 179, 183, 183, 189, 191, 196, 203, 208, 213, 220, 225, 234, 246, 254, 261, 261, 269, 271, 282, 283, 290, 292, 302, 304, 307, 311, 325, 326, 328, 336, 342, 345, 346, 359, 361, 363, 364, 365, 368, 375, 382, 390, 395, 409, 410, 420, 421, 431, 433, 440, 450, 460, 472, 474, 477, 488, 490, 504, 509, 513, 517, 518, 534, 552, 553], "q = (0, 1/2, 0)": [82, 91, 93, 99, 126, 129, 135, 138, 144, 148, 151, 152, 156, 156, 158, 159, 162, 164, 168, 169, 172, 174, 176, 180, 182, 186, 190, 196, 201, 206, 218, 221, 228, 232, 248, 254, 264, 271, 273, 274, 274, 290, 290, 295, 303, 303, 307, 315, 317, 324, 332, 333, 336, 338, 342, 349, 352, 363, 364, 368, 372, 375, 377, 389, 400, 402, 414, 415, 420, 427, 432, 434, 442, 467, 473, 479, 480, 488, 490, 505, 512, 513, 519, 520, 530, 557, 567], "q = (1/2, 0, 0)": [83, 88, 91, 99, 129, 133, 135, 138, 139, 145, 149, 152, 153, 154, 159, 162, 163, 164, 167, 171, 174, 175, 176, 179, 180, 186, 188, 198, 199, 205, 213, 221, 232, 237, 243, 258, 259, 268, 271, 279, 284, 290, 291, 294, 301, 302, 315, 316, 318, 323, 328, 329, 341, 346, 347, 358, 360, 360, 363, 366, 372, 373, 382, 386, 394, 400, 406, 419, 423, 427, 434, 436, 454, 467, 468, 472, 478, 488, 492, 503, 514, 517, 518, 526, 526, 548, 549], "q = (1/2, 1/2, 0)": [103, 107, 109, 112, 122, 128, 128, 131, 132, 139, 141, 147, 148, 155, 158, 160, 161, 167, 167, 173, 179, 181, 181, 183, 188, 194, 198, 204, 211, 211, 218, 221, 223, 237, 249, 250, 251, 256, 265, 271, 276, 285, 286, 291, 305, 306, 308, 317, 319, 321, 326, 334, 335, 339, 342, 348, 352, 353, 356, 367, 376, 376, 385, 386, 396, 401, 405, 416, 424, 429, 442, 443, 450, 451, 459, 462, 483, 484, 501, 506, 512, 519, 522, 539, 546, 548, 553], "q = (1/2, 1/2, 1/2)": [103, 107, 110, 111, 122, 128, 130, 130, 133, 137, 144, 148, 151, 154, 154, 160, 162, 163, 168, 169, 174, 180, 184, 186, 186, 193, 196, 203, 213, 214, 218, 220, 231, 235, 246, 254, 255, 257, 265, 268, 268, 283, 290, 294, 298, 299, 313, 315, 320, 323, 327, 333, 333, 343, 344, 350, 354, 358, 363, 363, 369, 374, 385, 394, 396, 401, 405, 408, 427, 433, 442, 444, 448, 454, 459, 462, 484, 485, 500, 501, 512, 514, 524, 532, 543, 554, 557]}, "dispersion_cm-1": {"(ζ, 0, 0)": {"ζ = 0": [0, 0, 0, 121, 123, 132, 132, 135, 144, 146, 149, 152, 153, 153, 155, 158, 158, 161, 164, 168, 169, 174, 182, 183, 184, 187, 188, 189, 219, 224, 226, 230, 235, 248, 248, 265, 269, 271, 273, 276, 280, 286, 294, 299, 303, 310, 316, 319, 322, 332, 336, 337, 339, 343, 349, 351, 357, 358, 362, 364, 375, 376, 378, 389, 390, 399, 399, 406, 414, 417, 437, 443, 460, 464, 471, 478, 478, 490, 496, 498, 499, 511, 515, 521, 526, 538, 541], "ζ = 1/4*": [45, 50, 89, 115, 122, 130, 135, 139, 140, 144, 147, 148, 150, 154, 155, 158, 160, 161, 164, 169, 173, 174, 179, 180, 182, 183, 193, 200, 208, 215, 220, 230, 234, 239, 250, 256, 267, 271, 272, 279, 282, 286, 292, 296, 303, 308, 312, 314, 320, 330, 332, 334, 340, 343, 345, 353, 356, 359, 364, 371, 373, 377, 385, 387, 391, 395, 407, 413, 416, 419, 438, 443, 450, 466, 470, 477, 482, 487, 497, 497, 503, 515, 517, 523, 525, 543, 547], "ζ = 1/2": [83, 88, 91, 99, 129, 133, 135, 138, 139, 145, 149, 152, 153, 154, 159, 162, 163, 164, 167, 171, 174, 175, 176, 179, 180, 186, 188, 198, 199, 205, 213, 221, 232, 237, 243, 258, 259, 268, 271, 279, 284, 290, 291, 294, 301, 302, 315, 316, 318, 323, 328, 329, 341, 346, 347, 358, 360, 360, 363, 366, 372, 373, 382, 386, 394, 400, 406, 419, 423, 427, 434, 436, 454, 467, 468, 472, 478, 488, 492, 503, 514, 517, 518, 526, 526, 548, 549]}, "(0, ζ, 0)": {"ζ = 0": [0, 0, 0, 121, 123, 132, 132, 135, 145, 146, 149, 152, 153, 154, 155, 157, 158, 161, 164, 168, 168, 174, 182, 183, 184, 187, 188, 189, 218, 224, 226, 229, 235, 248, 248, 265, 268, 271, 274, 276, 280, 286, 288, 299, 305, 310, 317, 320, 322, 327, 332, 336, 339, 342, 343, 351, 356, 358, 363, 364, 375, 376, 378, 385, 390, 399, 399, 407, 411, 417, 437, 443, 460, 464, 472, 478, 479, 487, 498, 499, 501, 513, 515, 521, 524, 541, 557], "ζ = 1/4*": [44, 51, 93, 118, 122, 128, 135, 139, 140, 143, 146, 148, 151, 153, 155, 156, 160, 162, 164, 168, 173, 176, 177, 180, 182, 185, 194, 202, 208, 218, 220, 229, 232, 239, 251, 258, 264, 269, 272, 279, 281, 287, 290, 297, 301, 308, 310, 316, 319, 327, 328, 333, 338, 342, 347, 349, 352, 358, 361, 367, 374, 377, 383, 385, 397, 398, 409, 412, 415, 421, 435, 438, 448, 464, 474, 480, 484, 490, 491, 496, 504, 513, 519, 521, 530, 549, 562], "ζ = 1/2": [82, 91, 93, 99, 126, 129, 135, 138, 144, 148, 151, 152, 156, 156, 158, 159, 162, 164, 168, 169, 172, 174, 176, 180, 182, 186, 190, 196, 201, 206, 218, 221, 228, 232, 248, 254, 264, 271, 273, 274, 274, 290, 290, 295, 303, 303, 307, 315, 317, 324, 332, 333, 336, 338, 342, 349, 352, 363, 364, 368, 372, 375, 377, 389, 400, 402, 414, 415, 420, 427, 432, 434, 442, 467, 473, 479, 480, 488, 490, 505, 512, 513, 519, 520, 530, 557, 567]}, "(0, 0, ζ)": {"ζ = 0": [0, 0, 0, 121, 123, 132, 132, 135, 144, 146, 149, 152, 153, 154, 155, 157, 158, 161, 164, 168, 169, 174, 182, 183, 184, 187, 188, 189, 218, 224, 226, 229, 235, 248, 248, 265, 268, 271, 273, 276, 280, 286, 288, 299, 308, 310, 316, 319, 322, 326, 332, 337, 339, 343, 346, 351, 357, 358, 363, 364, 376, 378, 380, 390, 390, 399, 399, 407, 413, 417, 437, 443, 460, 464, 472, 478, 480, 487, 498, 499, 500, 514, 515, 521, 528, 538, 541], "ζ = 1/4*": [41, 41, 88, 108, 109, 128, 135, 137, 140, 141, 142, 143, 153, 153, 155, 158, 159, 161, 168, 171, 172, 173, 178, 180, 184, 185, 189, 194, 208, 223, 227, 231, 237, 243, 250, 261, 262, 266, 277, 279, 284, 290, 291, 298, 306, 315, 318, 318, 323, 332, 334, 337, 341, 343, 350, 353, 361, 363, 364, 368, 372, 374, 375, 380, 388, 392, 401, 409, 412, 415, 435, 438, 458, 467, 478, 486, 487, 493, 496, 497, 506, 510, 512, 519, 523, 539, 540], "ζ = 1/2": [71, 71, 88, 89, 130, 132, 133, 135, 137, 138, 140, 144, 152, 152, 154, 156, 158, 166, 167, 170, 173, 175, 178, 181, 183, 183, 186, 191, 193, 208, 230, 231, 232, 241, 256, 266, 269, 272, 273, 276, 283, 289, 295, 295, 312, 314, 320, 321, 330, 330, 332, 341, 342, 343, 349, 351, 358, 364, 364, 369, 374, 376, 382, 384, 386, 393, 394, 402, 413, 414, 431, 436, 457, 472, 479, 487, 491, 492, 498, 499, 503, 507, 512, 517, 531, 535, 539]}}, "density_of_states": {"bin_width_cm-1": 40, "percent_of_modes": [0, 1, 4, 13, 14, 7, 8, 9, 11, 9, 7, 6, 7, 5, 0]}, "mean_frequency_cm-1": 299, "mean_frequency_by_element_cm-1": {"Fe": 204, "O": 388}, "debye_temperature_of_the_mean_frequency_K": 573, "widest_gap_cm-1": 0, "zero_point_energy_meV_per_atom": 55.6, "vibrational_free_energy_meV_per_atom": {"50 K": 55, "100 K": 54, "200 K": 45, "298 K": 27, "600 K": -65, "1000 K": -244}, "vibrational_entropy_J_per_K_mol_atoms": {"50 K": 0.8, "100 K": 4.4, "200 K": 13.3, "298 K": 20.9, "600 K": 36.6, "1000 K": 49.0}, "isochoric_heat_capacity_J_per_K_mol_atoms": {"50 K": 2.5, "100 K": 8.6, "200 K": 17.0, "298 K": 20.7, "600 K": 23.7, "1000 K": 24.5}, "isochoric_specific_heat_at_298_K_J_per_g_K": 0.586, "mean_on_site_force_constant_N_per_m": {"Fe": 160, "O": 151}, "rms_displacement_along_one_axis_at_298_K_Å": {"Fe": 0.073, "O": 0.077}, "rms_displacement_along_one_axis_at_0_K_Å": {"Fe": 0.042, "O": 0.055}, "rms_displacement_by_axis_at_298_K_Å": {"Fe": {"a": 0.074, "b": 0.073, "c": 0.074}, "O": {"a": 0.077, "b": 0.076, "c": 0.077}}}, "ground_state": {"method": "r²SCAN+U", "program": "dft", "energy_above_hull_meV_per_atom": 29, "magnetic_order": "antiferromagnetic"}, "notes_on_the_results": {"notes": ["The zone's boundary is listed only where a wave doubles the cell. The softest mode there has 80% of its kinetic energy on Fe and 20% on O, and moves the atoms mostly along a.", "The spectrum has no gap wider than 6 cm⁻¹.", "The forces are those of its calculated antiferromagnetic order at 0 K.", "Its d or f orbitals are ordered, and how its modes split depends on which of their states the search found.", "The remaining notes are on the crystal's structure and ground state.", "The crystal's relaxation began in space group I4/m with 29 atoms in the primitive cell, and didn't keep that symmetry.", "The lowest calculated mixture of competing phases rests on the fitted energy of Fe, with which that metal's compounds are usually off by 0.1 eV for each of its atoms, and seldom by over 0.3. Alloys and other metal-rich compounds of Fe are left out in r²SCAN+U, and one of them might lower the mixture."]}, "run_times": {"this_property": ["r²SCAN+U single point, 406 runs (spin-polarised): from 66 s (58 atoms, 48 k-points) to 6.3 min (116 atoms, 24 k-points) on 16 vCPUs, summing to 28 h.", "PBEsol+U single point (58 atoms, 18 k-points, spin-polarised): 4 s on one H100 GPU.", "PBEsol+U single point (58 atoms, 18 k-points, spin-polarised): 49 s on 4 vCPUs (Intel Xeon 6975P-C).", "PBEsol+U single point (58 atoms, 80 k-points, spin-polarised): 1.7 min on 16 vCPUs (AMD EPYC).", "PBEsol+U search for the lowest filling of the orbitals (58 atoms, 6 k-points, spin-polarised, light settings): 17 s on one H100 GPU.", "PBEsol+U relaxation (58 atoms, 18 k-points, spin-polarised, 7 steps): 35 s on 16 vCPUs (AMD EPYC).", "PBEsol+U single point with band energies (58 atoms, 80 k-points, bands at 95 k-points, spin-polarised): 2.3 min on 16 vCPUs (AMD EPYC).", "PBEsol+U single point with band energies (58 atoms, 80 k-points, bands at 23 k-points, spin-polarised): 6 s on one H100 GPU.", "PBEsol+U DFPT permittivity and Born charges with their ground state (58 atoms, 60 k-points, 96-point k-mesh for the field's response in a reduced basis, spin-polarised): 37 min on one H100 GPU.", "phonopy, phonon spectrum and thermal properties from given force constants (29 atoms): 15 s on 4 vCPUs (AMD EPYC).", "phonopy, phonon density of states from given force constants (29 atoms): 7 s on 4 vCPUs (AMD EPYC).", "phonopy, phonon dispersion from given force constants (29 atoms): 2 s on 4 vCPUs (AMD EPYC).", "Together these used 443 vCPU-hours and 38 min of an H100."]}}